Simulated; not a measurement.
{"formula": "KNp2Se6", "space_group": "Immm", "property": "Mössbauer parameters", "of": {"nucleus": "237Np"}, "method": {"name": "r²SCAN+rVV10", "program": "dft", "known_error": "In our tests its isomer shifts missed 6 measured ones by 6 mm/s on average, of a range of 92."}, "notes": ["The parameters are for atoms at rest. They are calculated with harder PAW data than usual. Velocities are for the γ ray of 59.54 keV. The coupling is eQVzz, for the ground level's tabulated quadrupole moment Q of +3886 mb (Stone, IAEA, INDC(NDS)-0833, 2021).", "The isomer shift is against NpAl₂, from the density at the nucleus by a straight line that is fitted to the measured shifts of 6 sites. So few sites, of which only one is in a metal, make the known error itself unsure. The one of Np(VI) was missed by 16 mm/s when it was left out of the fit. We haven't compared this nucleus's calculated couplings with measured ones.", "Spin–orbit coupling is left out, which can move the gradients at and beside Np. In our tests it moved some heavy elements' by next to nothing, and Bi's in Bi₂Se₃ by over half.", "The gradients are those of the magnetic state, whose order, uneven filling of the orbitals or slight distortion can give a site a gradient or an asymmetry that the structure's symmetry forbids.", "The remaining notes are on the crystal's structure and ground state.", "A partly filled 5f shell has several states in r²SCAN, and a calculation can end in one that is up to 0.1 eV per atom above the lowest, with another gap and another ranking of the magnetic orders.", "The ground state's moments on neptunium are the spins alone, without the orbital moments that spin–orbit coupling brings. The real moments on neptunium, and their order, may be quite different, or they may vanish.", "r²SCAN puts the filled 5f levels of neptunium too high and the empty ones too low, which can close a gap, and then makes its magnetic order unreliable.", "r²SCAN+rVV10 can give a metal moments that are too large, or that the real one lacks, and can choose the wrong order."], "caution": "The crystal's structure or ground state is in some doubt; see the notes after the results.", "values": {"sites": {"Np": {"isomer_shift_mm_per_s": 16, "quadrupole_coupling_mm_per_s": null}}}, "structure": {"cell": {"a": 4.155, "b": 5.699, "c": 21.172}, "sites": [["K", "2a", 0, 0, 0], ["Np", "4j", 0.5, 0, 0.3162], ["Se", "4i", 0, 0, 0.2205], ["Se", "8l", 0, 0.2081, 0.4]], "relaxed_in": "r²SCAN+rVV10", "starting_structure": "a measured one from the Crystallography Open Database"}, "ground_state": {"method": "r²SCAN+rVV10", "program": "dft", "energy_above_hull_meV_per_atom": 0, "magnetic_order": "ferromagnetic", "kind_of_order_is_decided_in_this_method": false}, "notes_on_the_results": {"notes": ["At Np the calculation gives a quadrupole coupling eQVzz of +20.96 mm/s, from Vzz = +10.7 along c and η = 0.17, with Vzz in 10²¹ V/m².", "No quadrupole coupling is given as a value, since the f shell may be partly filled, and this calculation can't be relied on for which of its orbitals are filled.", "No hyperfine field is given, since at Np it usually comes mostly from the 5f electrons' orbital moment, which needs spin–orbit coupling.", "The remaining notes are on the crystal's structure and ground state.", "The magnetic order is undecided, since an order that lay near or below parallel spins in rougher runs has no final run on this structure.", "A distortion to a lower symmetry shifts atoms by up to 0.03 Å, which is averaged out in the structure that is given."]}, "run_times": {"this_property": ["r²SCAN+rVV10 single point with electric field gradients (18 atoms, 450 k-points, spin-polarised, 800 eV cutoff): 26 min on 32 vCPUs (AMD EPYC).", "r²SCAN+rVV10 single point with electric field gradients (18 atoms, 192 k-points, spin-polarised, 800 eV cutoff): 36 min on 16 vCPUs (AMD EPYC).", "Together these used 23 vCPU-hours."]}}